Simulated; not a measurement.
{"formula": "GdPdAuSi2", "space_group": "I-4m2", "property": "Mössbauer parameters", "of": {"nucleus": "155Gd"}, "method": {"name": "r²SCAN", "program": "dft", "known_error": "In our tests its isomer shifts missed 17 measured ones by 0.02 mm/s on average, of a range of 0.7."}, "notes": ["The parameters are for atoms at rest. Velocities are for the γ ray of 86.5 keV. The coupling is eQVzz, for the ground level's tabulated quadrupole moment Q of +1270 mb (Stone, IAEA, INDC(NDS)-0833, 2021).", "The isomer shift is against a source in SmPd₃, from the density at the nucleus by a straight line that is fitted to the measured shifts of 17 sites. Thirteen of those sites are in closely related silicides, and none is in an oxide. In our tests on three metals, Vzz was 0.4 to 1.6 times the measured one.", "Spin–orbit coupling is left out, which can move the gradients at and beside Gd and Au. In our tests it moved some heavy elements' by next to nothing, and Bi's in Bi₂Se₃ by over half.", "The gradients are those of the magnetic state, whose order, uneven filling of the orbitals or slight distortion can give a site a gradient or an asymmetry that the structure's symmetry forbids.", "The remaining notes are on the crystal's structure and ground state.", "r²SCAN can choose the wrong magnetic order in a metal."], "values": {"sites": {"Gd": {"isomer_shift_mm_per_s": 0.63, "quadrupole_coupling_mm_per_s": 0.35, "Vzz_1e21_V_per_m2": 0.8, "asymmetry": 0.05, "Vzz_axis": "along c"}}}, "structure": {"cell": {"a": 4.19, "c": 10.129}, "sites": [["Gd", "2a", 0, 0, 0], ["Pd", "2c", 0, 0.5, 0.25], ["Au", "2d", 0, 0.5, 0.75], ["Si", "4e", 0, 0, 0.386]], "relaxed_in": "r²SCAN", "starting_structure": "a calculated one from the Open Quantum Materials Database"}, "ground_state": {"method": "r²SCAN", "program": "dft", "energy_above_hull_meV_per_atom": 0, "magnetic_order": "antiferromagnetic"}, "notes_on_the_results": {"notes": ["No hyperfine field is given, since in our tests at Eu and Gd its contact part was 3 to 8 times the whole measured field."]}, "run_times": {"this_property": ["r²SCAN single point with electric field gradients, 2 runs (10 atoms, spin-polarised): 2.8 min (2,304 k-points) and 4.7 min (1,152 k-points) on 16 vCPUs."]}}